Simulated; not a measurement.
{"formula": "ScNbSb", "space_group": "Pnma", "property": "Bader charges", "method": {"name": "r²SCAN, with Bader's analysis of the density", "program": "our DFT code", "known_error": "In our tests on over 100 crystals, our DFT code's and VASP's mean charges of an element differed by 0.01 e in the median, and by about 0.3 e at most, in perchlorates, where our DFT code's match a calculation with all the electrons."}, "notes": ["A Bader charge is not an oxidation state: in a salt it's usually smaller, and in an alloy it also counts how the atoms share the space.", "Our own script averages the atoms' charges, and gives any maximum of the density on a bond between two like atoms of a non-metal or metalloid to those atoms.", "Electrons between the atoms, as in an electride, count as an atom's unless the density has a maximum there.", "The values leave out spin–orbit coupling."], "structure": {"cell": {"a": 7.421, "b": 3.828, "c": 8.95}, "sites": [["Sc", "4c", 0.0589, 0.25, 0.1636], ["Nb", "4c", 0.1198, 0.25, 0.5555], ["Sb", "4c", 0.2412, 0.25, 0.8577]], "relaxed_in": "r²SCAN", "starting_structure": "a calculated one from the Alexandria database"}, "values": {"mean_charges_e": {"Sc": 1.45, "Nb": 0.21, "Sb": -1.65}, "mean_basin_volumes_Å3": {"Sc": 12.4, "Nb": 20.6, "Sb": 30.5}}, "ground_state": {"method": "r²SCAN", "program": "our DFT code", "energy_above_hull_meV_per_atom": 71, "magnetic_order": "none"}, "run_times": {"this_property": ["Our DFT code, r²SCAN single point with Bader charges (12 atoms, 360 k-points): 8 s on 16 vCPUs (AMD EPYC)."]}}